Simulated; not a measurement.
{"formula": "Ga(SH)S", "space_group": "Pna2_1", "property": "band gap", "method": {"name": "HSE06, without phonons or spin–orbit coupling, but for the values that name the coupling", "program": "dft", "known_error": "In our tests on 150 semiconductors to which it gave 1 to 4 eV, HSE06 missed the measured gap by 0.3 eV on average, and was up to about 1 eV too narrow in ionic ones."}, "structure": {"cell": {"a": 6.506, "b": 8.02, "c": 5.993}, "sites": [["Ga", "4a", 0.0589, 0.1124, 0], ["H", "4a", 0.1279, 0.6818, 0.165], ["S", "4a", 0.072, 0.1236, 0.3709], ["S", "4a", 0.0941, 0.6371, 0.3802]], "relaxed_in": "r²SCAN", "starting_structure": "a calculated one from the Alexandria database"}, "values": {"band_gap_eV": 3.79, "gap_type": "direct", "valence_top_at": "Γ", "conduction_bottom_at": "Γ", "least_direct_gap_eV": 3.79, "band_gap_with_spin_orbit_eV": 3.79}, "ground_state": {"method": "r²SCAN", "program": "dft", "energy_above_hull_meV_per_atom": 8, "band_gap_eV": 3.08, "magnetic_order": "none"}, "notes_on_the_results": {"notes": ["Spin–orbit coupling doesn't change the gap in r²SCAN on this structure, and so is taken not to change HSE06's."]}, "run_times": {"this_property": ["HSE06 single point with band energies (16 atoms, 24 k-points, bands at 4 k-points): 39 s on 16 vCPUs (Intel Xeon).", "r²SCAN+SOC single point with band energies (16 atoms, 36 k-points, with a search for the band edges over many further k-points): 72 s on 16 vCPUs (Intel Xeon).", "Together these used 30 vCPU-minutes.", "Of these, the runs added for a study of the band edges with spin–orbit coupling (methods run: r²SCAN+SOC) used 19 vCPU-minutes.", "A calculation may also rest on runs that weren't added for it."]}}